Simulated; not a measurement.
{"formula": "Na2Cu2B12O21", "space_group": "C2/c", "property": "Bader charges", "method": {"name": "r²SCAN+U (U = 3 eV on Cu), with Bader's analysis of the density", "program": "our DFT code", "known_error": "In our tests on over 100 crystals, our DFT code's and VASP's mean charges of an element differed by 0.01 e in the median, and by about 0.3 e at most, in perchlorates, where our DFT code's match a calculation with all the electrons."}, "notes": ["Sites are numbered by element in the order of the structure's list, and are given only where an element's atoms differ by 0.05 e or more.", "A Bader charge is not an oxidation state: in a salt it's usually smaller, and in an alloy it also counts how the atoms share the space.", "Our own script averages the atoms' charges, and gives any maximum of the density on a bond between two like atoms of a non-metal or metalloid to those atoms.", "The remaining notes are on the crystal's structure and ground state.", "In our tests on ten oxides and oxychlorides of divalent Cu, the gap in r²SCAN with a U missed measured ones by 0.4 eV on average, and was from 1.0 too narrow to 0.4 too wide.", "r²SCAN+U can choose the wrong magnetic order, or give one to a crystal that really has none."], "values": {"mean_charges_e": {"Na": 0.91, "Cu": 1.3, "B": 2.43, "O": -1.6}, "charges_of_unlike_sites_e": {"O1": -1.63, "O2": -1.63, "O3": -1.44, "O4": -1.54, "O5": -1.63, "O6": -1.63, "O7": -1.55, "O8": -1.65, "O9": -1.63, "O10": -1.64, "O11": -1.64}, "mean_basin_volumes_Å3": {"Na": 9.3, "Cu": 10.1, "B": 1.4, "O": 14.8}}, "structure": {"cell": {"a": 23.452, "b": 4.672, "c": 17.292, "beta": 125.09}, "sites": [["Na", "8f", 0.1361, 0.0878, 0.4902], ["Cu", "8f", 0.0482, 0.0097, 0.1069], ["B", "8f", 0.0151, 0.4115, 0.8275], ["B", "8f", 0.0572, 0.4463, 0.9915], ["B", "8f", 0.087, 0.1171, 0.7973], ["B", "8f", 0.1615, 0.4311, 0.1535], ["B", "8f", 0.165, 0.2399, 0.2933], ["B", "8f", 0.2472, 0.4095, 0.8162], ["O", "4e", 0, 0.4206, 0.25], ["O", "8f", 0.0303, 0.4174, 0.4068], ["O", "8f", 0.0372, 0.1774, 0.9957], ["O", "8f", 0.0489, 0.2072, 0.7046], ["O", "8f", 0.0741, 0.2148, 0.8594], ["O", "8f", 0.1066, 0.4108, 0.5721], ["O", "8f", 0.1317, 0.2478, 0.1969], ["O", "8f", 0.1425, 0.0683, 0.3345], ["O", "8f", 0.1929, 0.2339, 0.1216], ["O", "8f", 0.21, 0.3657, 0.7219], ["O", "8f", 0.222, 0.4068, 0.3535]], "relaxed_in": "r²SCAN+U (U = 3 eV on Cu)", "starting_structure": "a calculated one from the Materials Project"}, "ground_state": {"method": "r²SCAN+U", "program": "our DFT code", "energy_above_hull_meV_per_atom": 3, "magnetic_order": "antiferromagnetic"}, "notes_on_the_results": {"notes": ["The basins leave out 6% of the cell, where the density is under 0.001 electrons per bohr³."]}, "run_times": {"this_property": ["Our DFT code, r²SCAN+U single point with Bader charges (74 atoms, 54 k-points, spin-polarised): 5.3 min on 16 vCPUs (AMD EPYC)."]}}